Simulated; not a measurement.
{"formula": "Ca2V2O7", "space_group": "C2/m", "property": "lattice thermal conductivity", "of": {"temperature_K": 600}, "method": {"name": "the phonons' Boltzmann equation with three-phonon, four-phonon and isotope scattering, and wave-like tunnelling between branches, on forces from r²SCAN", "program": "The DFT code, phono3py 4.13 and FourPhonon 1.3, with our own scripts for the force constants", "known_error": "In our tests near 300 K, some in PBEsol, crystals that were too anharmonic for this method or had imaginary modes came out at 0.3 to 4 times the measured value."}, "notes": ["The crystal is taken as perfectly ordered, and any mixing of its elements on one kind of site, as in a solid solution, would usually lower the conductivity, and greatly if their masses differ widely.", "An element's sites are numbered in the order in which the structure lists them.", "Wavevectors q are in the reciprocal axes of the conventional cell. After ≡ comes the shortest equivalent one.", "The remaining notes are on the crystal's structure and ground state.", "In our tests on thirteen oxides of pentavalent V, the gap in r²SCAN was from 13% narrower than the measured one to 30% wider, and more often wider."], "caution": "Some of these results are doubtful; see the notes after them.", "values": {"conductivity_W_per_m_K": null}, "structure": {"cell": {"a": 7.221, "b": 9.262, "c": 4.951, "beta": 102.31}, "sites": [["Ca", "4g", 0, 0.3054, 0], ["V", "4i", 0.225, 0, 0.4105], ["O", "2c", 0, 0, 0.5], ["O", "4i", 0.3864, 0, 0.7123], ["O", "8j", 0.2408, 0.1503, 0.2227]], "relaxed_in": "r²SCAN", "starting_structure": "a calculated one from the Alexandria database"}, "ground_state": {"method": "r²SCAN", "program": "dft", "energy_above_hull_meV_per_atom": 0, "magnetic_order": "none"}, "notes_on_the_results": {"notes": ["The conductivity isn't settled, since at 600 K the calculated widths of its phonons are on average 8.1% of their frequencies, and we trust this perturbation theory only up to 8%. Without four-phonon scattering, whose calculated rates are unsure once they are so high, the mean width would be 5.0%. The fitted force constants give no imaginary phonon.", "The solution itself came to 2.03 W/(m K), as a mean over directions. That and the figures below may be far off, and count as no values. In our tests, crystals that were too anharmonic mostly came out at 0.4 to 0.9 times their measured conductivities, but CuI at 4 times. The force constants were fitted to the forces in 128 randomly displaced supercells, with Born charges found by perturbation theory with r²SCAN.", "By direction, the solution came to 2.32 W/(m K) along a, 1.86 along b and 1.90 along c.", "The heat capacity is 2.56 MJ/(m³ K). In displacements as large as classical thermal motion's, the cubic forces are 22% of the harmonic ones. The strongest bonds set that figure, which says little of a loosely held atom. Over all the modes, most of which carry little heat, the phonons' widths are on average 8.1% of their frequencies, and would be 5.0% without four-phonon scattering. Four-phonon collisions make 34% of the scattering of those that carry the heat.", "Half of the heat is carried by phonons below 68 cm⁻¹, and nine tenths below 309, in a spectrum that reaches 986 and whose widest gap runs from 498 to 745. Half is carried by free paths of over 3.6 nm, in modes that hold 1.4% of the heat capacity. Half is carried by phonons that are faster than 2.9 km/s, and half by those that live longer than 1.3 ps. These medians follow whichever modes still carry the heat, so more scattering can raise them.", "By frequency, in steps of 100 cm⁻¹ from zero, the shares of the heat are 59, 20, 10, 3, 1, 0, 0, 1 and 3%, with 2% above 900. By branch, counted from the lowest at each wavevector, the first 6 carry 25, 21, 14, 3, 1 and 3%, and the other 27 together 32%.", "These are the 8 modes with the largest shares of the heat on this mesh of 770 wavevectors, each with its number of equivalent wavevectors, its frequency, speed and lifetime, and their joint share: branch 3 at q = (0, 0, 1/11), ×2, 38 cm⁻¹, 6.0 km/s, 8.0 ps, 2.3%; branch 1 at q = (0, 1/5, 1/11), ×4, 22 cm⁻¹, 2.9 km/s, 18 ps, 2.3%; branch 2 at q = (0, 1/5, 1/11), ×4, 32 cm⁻¹, 4.4 km/s, 7.1 ps, 2.1%; branch 3 at q = (0, 1/5, 0), ×2, 40 cm⁻¹, 5.2 km/s, 7.1 ps, 1.9%; branch 1 at q = (1/7, 1/5, 0), ×4, 26 cm⁻¹, 3.2 km/s, 11 ps, 1.9%; branch 1 at q = (1/7, 0, 0), ×2, 24 cm⁻¹, 3.8 km/s, 14 ps, 1.8%; branch 2 at q = (0, 0, 1/11), ×2, 24 cm⁻¹, 4.2 km/s, 12 ps, 1.8%; branch 3 at q = (1/7, 0, 0), ×2, 45 cm⁻¹, 6.5 km/s, 4.5 ps, 1.7%. The modes nearest Γ also stand for the longer waves that the mesh misses, so their shares, and those of the lowest frequencies, depend on the mesh. The four-phonon rates are sampled at random, so the lifetime and share of a mode that is scattered mostly that way can be far off.", "It would be 51% higher without four-phonon scattering, the same with one isotope of each element, and the same by relaxation times, which treat every collision as resisting the flow. Tunnelling between modes gives 33% of it, or 0.68 W/(m K), which is left out of the shares of the heat above. Our own correction for the longest sound waves, which phono3py's mesh samples poorly, gives 8% of the conductivity. In grains of 100 nm, whose walls scatter every phonon, it is 1.86 W/(m K), or 92% as much. Of the heat in those grains, tunnelling aside, half is carried below 83 cm⁻¹ and nine tenths below 336, and the lowest three branches carry 55%. With the bulk crystal's tunnelling, the conductivity within such a grain is 2.15 W/(m K) along a, 1.68 along b and 1.74 along c. Tunnelling isn't calculated again for the mean values without four-phonon scattering, with one isotope of each element and in grains, but is held at 0.68 W/(m K).", "By the fitted force constants, the lowest optical mode at Γ is 118 cm⁻¹, with 80% of its kinetic energy on O (47% on O1 and 24% on O3) and 17% on Ca; and the lowest mode of the waves that double the cell, at q = (1, 0, 1/2) ≡ (0, 1, 1/2), is 56 cm⁻¹, with 63% of its kinetic energy on O (33% on O1 and 30% on O3), 19% on V and 18% on Ca.", "At 600 K its phonons are strongly damped. Heat then also shifts their frequencies, which is left out, and can change the value by a third or more.", "A separate calculation of its harmonic spectrum, by frozen waves, found no imaginary mode at its own wavevectors."]}, "run_times": {"this_property": ["Drawing of randomly displaced supercells: 2 s on 4 vCPUs (Intel Xeon).", "r²SCAN single point, 86 runs: from 10 s (33 atoms, 6 k-points) to 31 s (44 atoms, 9 k-points) on 4 vCPUs (AMD EPYC), summing to 25 min.", "r²SCAN single point, 46 runs: from 6 s (55 atoms, 6 k-points) to 29 s (55 atoms, 9 k-points) on 16 vCPUs, summing to 8.2 min.", "r²SCAN DFPT permittivity and Born charges with their ground state (11 atoms, 60 k-points, further k-points of its own for the field's response): 10 s on 16 vCPUs (AMD EPYC).", "phono3py and FourPhonon, phonon Boltzmann transport with three-phonon scattering and randomly sampled four-phonon processes, after a fit of force constants to given forces (11 atoms, 770 three-phonon q-points): 5.0 min on 16 vCPUs (AMD EPYC).", "Together these used 5.3 vCPU-hours."]}}